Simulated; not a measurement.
{"formula": "LaTiSbO6", "space_group": "P312", "property": "dielectric response", "method": {"name": "r²SCAN perturbation theory, at 0 K", "program": "dft", "known_error": "In our tests against measurements, in r²SCAN, electronic permittivities under 5, in transition metals' compounds, were typically 10% off (4 crystals), and static ones from 20 to 40 were 16% off (20, mostly measured at room temperature)."}, "notes": ["The indices and the reflectance, at normal incidence, hold well below the gap and above the vibrations, and the polarisability is by Clausius and Mossotti's relation. A single permittivity is a mean over directions, and the single index and the reflectance follow from the mean electronic permittivity. The principal indices are listed lowest first, and the birefringence is their spread.", "Tensors have x along a and y in the plane of a and b, and a Born tensor is that of the atom at its site's listed position, with a row for each direction of the field.", "The listed frequencies are harmonic, at Γ and transverse, with each degenerate set given once. Stability away from Γ wasn't calculated.", "The static permittivity is for a cell that keeps its shape, so it leaves out any part from a piezoelectric strain.", "The values leave out spin–orbit coupling.", "The remaining notes are on the crystal's structure and ground state.", "In a wide-gap oxide of Ti, V, Nb, Ta, Mo or W, the gap in r²SCAN is typically 0 to 15% below the measured edge of absorption, by our tests."], "caution": "Some of these results are doubtful; see the notes after them.", "values": {"static_permittivity": 21.6, "electronic_permittivity": 4.24, "ionic_permittivity": 17.3, "refractive_index": 2.06, "principal_refractive_indices": [1.949, 2.113, 2.113], "birefringence": 0.164, "reflectance_below_the_gap": 0.12, "electronic_polarisability_Å3_per_formula_unit": 15.2, "static_permittivity_tensor": [[22.5, 0, 0], [0, 22.5, 0], [0, 0, 19.7]], "electronic_permittivity_tensor": [[4.46, 0, 0], [0, 4.46, 0], [0, 0, 3.8]], "born_charges_e": [{"site": "La", "mean": 4.58, "tensor": [[4.21, 0, 0], [0, 4.21, 0], [0, 0, 5.3]]}, {"site": "Ti", "mean": 5.1, "tensor": [[5.73, 0, 0], [0, 5.73, 0], [0, 0, 3.84]]}, {"site": "Sb", "mean": 4.63, "tensor": [[5.39, 0, 0], [0, 5.39, 0], [0, 0, 3.1]]}, {"site": "O", "mean": -2.38, "tensor": [[-2.51, -0.47, 0.13], [-0.54, -2.6, -0.91], [0.2, -0.95, -2.04]]}], "infrared_active_frequencies_cm-1": [108, 121, 144, 220, 264, 293, 352, 405, 474, 487, 512, 573, 634], "permittivity_that_each_adds": [3.65, 4.93, 0.2, 0.15, 0.45, 3.34, 0.63, 2.1, 0.47, 0.78, 0.33, 0.22, 0.06], "other_optical_frequencies_cm-1": [325, 658, 680], "highest_polar_longitudinal_frequency_cm-1": 714}, "structure": {"cell": {"a": 5.225, "c": 5.187}, "sites": [["La", "1a", 0, 0, 0], ["Ti", "1d", "1/3", "2/3", 0.5], ["Sb", "1f", "2/3", "1/3", 0.5], ["O", "6l", 0.0019, 0.3754, 0.289]], "relaxed_in": "r²SCAN", "starting_structure": "a calculated one from the Materials Project"}, "ground_state": {"method": "r²SCAN", "program": "dft", "energy_above_hull_meV_per_atom": 8, "magnetic_order": "none"}, "notes_on_the_results": {"notes": ["The k-mesh may be coarse for the vibrations. It wasn't refined further, since a small error in their forces would change the static permittivity by under 4%.", "Of the 17.3 that the ions add to the mean permittivity, 4.93 comes from the vibration at 121 cm⁻¹ (kinetic energy 65% La, 16% O and 15% Sb), 3.65 from that at 108 cm⁻¹ (40% La, 36% Sb and 14% O) and 3.34 from that at 293 cm⁻¹ (75% O and 16% Sb). The polar vibrations' mean frequency, weighted by what each adds and taken over inverse squares, is 154 cm⁻¹.", "The lowest optical vibration's kinetic energy is 40% La, 36% Sb and 14% O, and the highest one's 100% O.", "The remaining notes are on the crystal's structure and ground state.", "The crystal lies 8 meV per atom above another structure of this formula, one built by analogy with a form of LaTiTaO₆, in space group Pna2_1."]}, "run_times": {"this_property": ["r²SCAN DFPT Γ-point phonons, permittivity and Born charges with their ground state (9 atoms, 81 k-points, further k-points of its own for the field's response): 20 s on 16 vCPUs (AMD EPYC)."]}}